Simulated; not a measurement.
{"formula": "Ca2Au8Sn", "space_group": "C2/m", "property": "electric field gradients and quadrupole couplings", "method": {"name": "r²SCAN", "program": "dft", "known_error": "These runs use's own PAW data, which differ from the ground state's."}, "notes": ["The gradients are for atoms at rest. Vzz is the tensor's principal value of largest size. A coupling is the size of eQVzz/h, for the isotope's tabulated quadrupole moment Q (Stone, IAEA, INDC(NDS)-0833, 2021). A site's number counts its element's sites in the structure's order.", "Spin–orbit coupling is left out, which can move the gradients at and beside Au and Sn. In our tests it moved some heavy elements' by next to nothing, and Bi's in Bi₂Se₃ by over half."], "caution": "Some of these results are doubtful; see the notes after them.", "structure": {"cell": {"a": 16.097, "b": 5.723, "c": 5.003, "beta": 101.48}, "sites": [["Ca", "4i", 0.3825, 0, 0.4205], ["Au", "4g", 0, 0.2598, 0], ["Au", "4i", 0.18, 0, 0.6144], ["Au", "8j", 0.1764, 0.2462, 0.1191], ["Sn", "2c", 0, 0, 0.5]], "relaxed_in": "r²SCAN", "starting_structure": "a calculated one from the Alexandria database"}, "values": {"sites": {"Ca": {"Vzz_1e21_V_per_m2": 2.54, "asymmetry": 0.44, "isotope": "43Ca", "quadrupole_coupling_size_MHz": 2.51, "highest_NQR_line_MHz": 0.527}, "Au1": {"Vzz_1e21_V_per_m2": -6.58, "asymmetry": 0.71, "Vzz_axis": "along b (towards a neighbouring Au)", "isotope": "197Au", "quadrupole_coupling_size_MHz": 87.0, "highest_NQR_line_MHz": 47.0}, "Au2": {"Vzz_1e21_V_per_m2": -14.8, "asymmetry": 0.98, "isotope": "197Au", "quadrupole_coupling_size_MHz": 195, "highest_NQR_line_MHz": 112}, "Au3": {"Vzz_1e21_V_per_m2": 8.1, "asymmetry": 0.49, "Vzz_axis": "at 72° to its shortest bond (to Au)", "isotope": "197Au", "quadrupole_coupling_size_MHz": 107, "highest_NQR_line_MHz": 55.7}, "Sn": {"Vzz_1e21_V_per_m2": -15.6, "asymmetry": 0.36}}}, "ground_state": {"method": "r²SCAN", "program": "dft", "energy_above_hull_meV_per_atom": 45, "magnetic_order": "none"}, "notes_on_the_results": {"notes": ["By Löwdin's projections in the DFT code, Au1's d orbitals hold 9.70 electrons, and dxy + dx²−y² − (dxz + dyz)/2 − dz² is −0.02, with z along the axis of Vzz; Au2's d orbitals hold 9.72 electrons, and dxy + dx²−y² − (dxz + dyz)/2 − dz² is 0.00, with z along the axis of Vzz; Au3's d orbitals hold 9.73 electrons, and dxy + dx²−y² − (dxz + dyz)/2 − dz² is 0.00, with z along the axis of Vzz. These counts move charge from anions to cations, so they compare only between sites with like neighbours, and to about 0.03 electron. A positive imbalance makes Vzz more positive, but uneven p orbitals, which aren't counted, often outweigh it.", "The gradient at Au1, Au2 and Au3 is less sure than the known error says. Those of linear gold(I) were 11 to 38% too small, and those of square-planar gold(III) up to 1.9 mm/s off, most of all where the measured one is near zero.", "At Ca and Sn, a coarser mesh of k-points may change the gradient by up to a quarter, or by 0.04 × 10²¹ V/m² where it is small.", "Where the asymmetry is near 1, Vzz's sign and axis say little."]}, "run_times": {"this_property": ["r²SCAN single point with electric field gradients (11 atoms, 864 k-points): 38 s on 16 vCPUs (Intel Xeon).", "r²SCAN single point with electric field gradients on a coarser k-mesh as a check (11 atoms, 432 k-points): 96 s on 4 vCPUs (Intel Xeon).", "r²SCAN single point (11 atoms, 432 k-points): 15 s on 16 vCPUs (AMD EPYC).", "Together these used 21 vCPU-minutes."]}}